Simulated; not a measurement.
{"formula": "Cu2O(SO4)", "space_group": "C2/m", "property": "phonon spectrum", "method": {"name": "harmonic phonons by finite displacements in r²SCAN", "program": "Our DFT code for the forces and phonopy 4.13 for the interpolation, with our own scripts for the force constants and sums", "known_error": "In our tests of r²SCAN, 11 of 136 crystals with a measured structure had an imaginary mode, and in 7 crystals whose lowest mode was at 20i to 73i cm⁻¹, VASP's lay within 9 cm⁻¹ of it."}, "notes": ["Its magnetic state has less symmetry than its space group, as has any distortion that comes with it, which can split modes, and where it makes two kinds of one named point, the softer is listed.", "The LO–TO splitting is from Born charges and ε∞ found by perturbation theory in our DFT code with PBEsol+U, on the crystal as relaxed in PBEsol+U, with a U of 7 eV on Cu, so the longitudinal modes and the highest frequency are less sure than the rest.", "The optical frequencies at Γ are without the shift of the longitudinal modes.", "The zone's boundary is listed only where a wave doubles the cell.", "A negative frequency is an imaginary one.", "Wavevectors q are in the reciprocal axes of the conventional cell.", "The remaining notes are on the crystal's structure and ground state.", "r²SCAN can choose the wrong magnetic order, or give one to a crystal that really has none."], "caution": "Some of these results are doubtful; see the notes after them.", "values": {"has_imaginary_modes": null, "highest_frequency_cm-1": 1257, "optical_frequencies_at_gamma_cm-1": [82, 84, 91, 95, 102, 105, 108, 116, 118, 148, 154, 159, 178, 208, 225, 230, 250, 286, 298, 308, 335, 411, 427, 447, 453, 472, 512, 531, 548, 568, 597, 607, 607, 611, 612, 613, 625, 968, 970, 984, 985, 1094, 1117, 1180, 1184], "highest_longitudinal_frequency_at_gamma_cm-1": 1256, "frequencies_at_zone_boundary_cm-1": {"q = (1, 0, 0)": [-8, 57, 85, 87, 99, 103, 112, 113, 117, 121, 132, 133, 137, 148, 172, 176, 180, 213, 251, 257, 278, 298, 316, 337, 417, 417, 452, 461, 472, 494, 534, 548, 591, 593, 605, 610, 613, 613, 622, 625, 970, 973, 979, 992, 1118, 1122, 1184, 1198], "q = (1, 0, 1/2)": [41, 81, 88, 89, 91, 101, 107, 108, 110, 124, 132, 147, 156, 161, 162, 176, 180, 216, 217, 261, 273, 298, 300, 348, 413, 420, 453, 465, 471, 498, 529, 548, 594, 596, 602, 607, 615, 619, 623, 625, 967, 975, 984, 986, 1114, 1124, 1181, 1202], "q = (0, 0, 1/2)": [49, 49, 77, 80, 82, 99, 100, 102, 103, 105, 108, 149, 150, 166, 171, 181, 184, 195, 221, 255, 277, 283, 331, 356, 417, 422, 444, 463, 471, 518, 531, 556, 562, 604, 607, 607, 609, 618, 618, 618, 972, 975, 983, 986, 1103, 1124, 1179, 1253], "q = (1/2, 1/2, 0)": [55, 61, 79, 82, 90, 95, 107, 111, 122, 136, 139, 142, 155, 158, 171, 174, 206, 213, 225, 246, 250, 253, 325, 336, 412, 426, 463, 470, 474, 482, 543, 575, 586, 590, 603, 606, 611, 615, 619, 620, 968, 968, 984, 1011, 1100, 1141, 1178, 1192], "q = (1/2, 1/2, 1/2)": [55, 75, 81, 89, 92, 98, 103, 105, 116, 124, 138, 145, 148, 149, 154, 184, 200, 213, 229, 242, 272, 273, 324, 326, 416, 422, 466, 468, 471, 485, 542, 570, 580, 595, 606, 608, 609, 611, 621, 621, 966, 969, 996, 1004, 1109, 1112, 1186, 1201]}, "dispersion_cm-1": {"(ζ, 0, 0)": {"ζ = 0": [0, 0, 0, 82, 84, 91, 101, 102, 105, 108, 116, 118, 153, 154, 159, 178, 208, 225, 232, 250, 286, 301, 308, 352, 411, 427, 447, 453, 474, 512, 531, 564, 568, 607, 607, 607, 612, 613, 613, 625, 970, 978, 984, 985, 1094, 1175, 1184, 1189], "ζ = 1/2*": [41, 57, 76, 86, 87, 97, 98, 106, 107, 122, 130, 143, 152, 155, 165, 179, 181, 210, 219, 257, 277, 290, 317, 355, 413, 423, 446, 467, 474, 501, 539, 541, 590, 598, 602, 605, 609, 616, 621, 624, 968, 977, 983, 988, 1101, 1158, 1176, 1199], "ζ = 1": [-8, 57, 85, 87, 99, 103, 112, 113, 117, 121, 132, 133, 137, 148, 172, 176, 180, 213, 251, 257, 278, 298, 316, 337, 417, 417, 452, 461, 472, 494, 534, 548, 591, 593, 605, 610, 613, 613, 622, 625, 970, 973, 979, 992, 1118, 1122, 1184, 1198]}, "(0, ζ, 0)": {"ζ = 0": [0, 0, 0, 82, 91, 91, 95, 103, 105, 109, 118, 133, 148, 154, 159, 179, 225, 230, 242, 250, 293, 298, 308, 335, 411, 431, 447, 453, 472, 512, 531, 548, 568, 597, 607, 608, 611, 613, 625, 648, 968, 970, 985, 1071, 1094, 1117, 1180, 1184], "ζ = 1/4": [9, 43, 63, 83, 91, 98, 100, 101, 109, 112, 124, 137, 149, 156, 158, 184, 206, 221, 239, 251, 278, 288, 314, 333, 410, 429, 453, 459, 471, 502, 542, 552, 574, 597, 604, 609, 609, 615, 624, 636, 968, 968, 986, 1044, 1100, 1117, 1180, 1186], "ζ = 1/2*": [17, 77, 79, 88, 91, 93, 112, 112, 114, 128, 131, 145, 147, 154, 159, 180, 201, 211, 228, 248, 272, 272, 325, 329, 411, 426, 465, 466, 471, 484, 541, 576, 581, 591, 599, 606, 614, 618, 621, 623, 967, 971, 983, 1029, 1106, 1118, 1182, 1188], "ζ = 1": [-8, 57, 85, 87, 99, 103, 112, 113, 117, 121, 132, 133, 137, 148, 172, 176, 180, 213, 251, 257, 278, 298, 316, 337, 417, 417, 452, 461, 472, 494, 534, 548, 591, 593, 605, 610, 613, 613, 622, 625, 970, 973, 979, 992, 1118, 1122, 1184, 1198]}, "(0, 0, ζ)": {"ζ = 0": [0, 0, 0, 82, 84, 91, 95, 102, 105, 108, 116, 132, 151, 154, 159, 178, 208, 225, 230, 250, 286, 306, 308, 350, 411, 427, 447, 453, 474, 519, 531, 559, 568, 598, 607, 607, 613, 613, 614, 625, 970, 975, 984, 985, 1094, 1135, 1184, 1253], "ζ = 1/4*": [28, 32, 79, 80, 83, 91, 96, 100, 103, 111, 117, 127, 149, 152, 161, 180, 197, 214, 241, 252, 278, 283, 332, 348, 413, 425, 446, 458, 473, 518, 531, 558, 566, 600, 607, 608, 610, 614, 617, 624, 971, 975, 983, 986, 1097, 1131, 1181, 1253], "ζ = 1/2": [49, 49, 77, 80, 82, 99, 100, 102, 103, 105, 108, 149, 150, 166, 171, 181, 184, 195, 221, 255, 277, 283, 331, 356, 417, 422, 444, 463, 471, 518, 531, 556, 562, 604, 607, 607, 609, 618, 618, 618, 972, 975, 983, 986, 1103, 1124, 1179, 1253]}}, "density_of_states": {"bin_width_cm-1": 100, "percent_of_modes": [13, 22, 11, 4, 12, 9, 12, 0, 0, 7, 1, 7, 1], "percent_imaginary": 0.1}, "mean_frequency_cm-1": null, "zero_point_energy_meV_per_atom": null, "vibrational_entropy_J_per_K_mol_atoms": null, "isochoric_heat_capacity_J_per_K_mol_atoms": null}, "structure": {"cell": {"a": 9.352, "b": 6.302, "c": 7.67, "beta": 122.55}, "sites": [["Cu", "4e", 0.25, 0.25, 0], ["Cu", "4i", 0.0723, 0, 0.2183], ["S", "4i", 0.4014, 0, 0.6842], ["O", "4i", 0.1505, 0, 0.0214], ["O", "4i", 0.2975, 0, 0.4571], ["O", "4i", 0.3012, 0, 0.7782], ["O", "8j", 0.0137, 0.3076, 0.7494]], "relaxed_in": "r²SCAN", "starting_structure": "a measured one from the Crystallography Open Database"}, "ground_state": {"method": "r²SCAN", "program": "our DFT code", "energy_above_hull_meV_per_atom": 17, "magnetic_order": "antiferromagnetic"}, "notes_on_the_results": {"notes": ["The force constants are from frozen waves at 6 distinct wavevectors, on a superlattice that is at least 11 Å across. One more wave was calculated, where the interpolation was imaginary. 2 further waves were calculated apart, and the interpolation doesn't use them.", "It isn't settled whether any mode is imaginary. The lowest calculated mode is 8i cm⁻¹ at the zone-boundary point q = (1, 0, 0). That mode's stiffness is within the calculation's noise of zero. It has 79% of its kinetic energy on Cu and 15% on O, and moves the atoms mostly along b. Cu moves furthest.", "The sums over the modes don't count as values, since they need every mode to be real, which is in doubt. With every imaginary mode taken as a real one of the same size, the sums over the zone give a mean frequency of 440 cm⁻¹, a zero-point energy of 81.9 meV per atom, and at 298 K an entropy of 20.2 and a heat capacity of 17.2 J/(K·mol of atoms). The lowest gap in the spectrum runs from 356 to 410 cm⁻¹.", "The forces are those of its calculated antiferromagnetic order at 0 K.", "The dispersion's lines are in the reciprocal axes of the conventional cell, and run from Γ up to the wave that doubles the primitive cell. A point with * is interpolated, which is least sure for the lowest branches, and can make a real mode imaginary. At ζ = 0 the longitudinal modes have their shift for that direction. A mode with * that lies below the lowest calculated one may be the interpolation's own error. Here the interpolation may well make the lowest modes too soft.", "The remaining notes are on the crystal's structure and ground state.", "In its magnetic order, a distortion shifts atoms by up to 0.02 Å, which is averaged out in the structure that is given.", "Without a U, the gap in r²SCAN of a compound with moments on an open d shell can be several times too narrow."]}, "run_times": {"this_property": ["Our DFT code, r²SCAN single point, 314 runs (spin-polarised): from 21 s (32 atoms, 64 k-points) to 7.4 min (128 atoms, 16 k-points) on 16 vCPUs, summing to 7.8 h.", "Our DFT code, PBEsol+U single point, 2 runs (32 atoms, 24 k-points, spin-polarised): 26 to 34 s each on 4 vCPUs (AMD EPYC).", "Our DFT code, PBEsol+U single point (32 atoms, 100 k-points, spin-polarised): 35 s on 16 vCPUs (AMD EPYC).", "Our DFT code, PBEsol+U search for the lowest filling of the orbitals (32 atoms, 8 k-points, spin-polarised, light settings): 29 s on 4 vCPUs (AMD EPYC).", "Our DFT code, PBEsol+U relaxation (32 atoms, 24 k-points, spin-polarised, 6 steps): 21 s on 16 vCPUs (AMD EPYC).", "Our DFT code, PBEsol+U single point with band energies, 3 runs (32 atoms, 100 k-points, spin-polarised): from 35 s (bands at 10 k-points) to 87 s (bands at 84 k-points) on 16 vCPUs (AMD EPYC), summing to 2.9 min.", "Our DFT code, PBEsol+U DFPT permittivity and Born charges with their ground state (32 atoms, 48 k-points, 64-point k-mesh for the field's response in a reduced basis, spin-polarised): 12 min on 16 vCPUs (AMD EPYC).", "phonopy, phonon spectrum and thermal properties from given force constants (16 atoms): 8 s on 4 vCPUs (AMD EPYC).", "phonopy, phonon density of states from given force constants (16 atoms): 14 s on 4 vCPUs (Intel Xeon).", "phonopy, phonon dispersion from given force constants (16 atoms): 2 s on 4 vCPUs (Intel Xeon).", "Together these used 129 vCPU-hours."]}}